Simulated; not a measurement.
{"step": "AlClF* → AlF* + Cl*", "face": "RhAl(110)", "about": "Part of a network of reactions for the thermal atomic layer deposition of RhAl on itself. The slab was cut from the crystal at rev-vdW-DF2's lattice (a = 2.990 Å), and is 6.4 Å thick, with its lowest 50% of atoms held and Al and Rh outermost. In rev-vdW-DF2 it had the lowest surface energy of 8 endings of 5 low-index faces that aren't polar, each in its smallest cell, at chemical potentials midway between those of the film's equilibria with its two neighbouring solids. In rev-vdW-DF2's tests of this slab with Cl, CO and an adatom, a finer k-mesh than the energies' moved an energy of adsorption by up to 0.04 eV (2.3%), a wider cell (where the site was the same) by 0.009 eV (0.5%), and more held layers by 0.06 eV (3.7%), where the percentages are of those energies' mean size.", "method": "Plane-wave PAW DFT in our DFT code. rev-vdW-DF2 made the structures and vibrations, from starts that learned potentials proposed, and r²SCAN+rVV10, optB88-vdW and RPBE are single points on those structures. optB88-vdW is close kin to rev-vdW-DF2, so their agreement shows little, and RPBE has no dispersion, so it binds large fragments too weakly. A star marks what is adsorbed. Each fragment is alone in its cell on a clean face, where a film that grows is crowded and rough. Energies are electronic, with no zero-point energy unless they say so. The slab is Al32Rh32, with its lowest 32 atoms held, in a cell of 1.01 nm² by 22.5 Å, with a dipole correction. Its k-mesh is 2×2 shifted for structures and 3×3 for energies, which are extrapolated from a Gaussian smearing of 0.2 eV. Each energy had a search for lower electronic states. rev-vdW-DF2's also tested for a magnet, and the other methods have spin only where it found one. Wavenumbers are with the slab held still, so by the reduced mass the stretch of a bond to one of its atoms is too low, by up to about half where that atom is much the lighter. Reactants and products are each at their lowest found, and apart, from runs that aren't among those timed here. Atoms count as bonded within 1.22 times the sum of their covalent radii plus 0.1 Å, and hollows of different stacking aren't told apart.", "search": "The learned potential PET-MAD began 18 scans and 40 guesses with the bonds half made, and refined the lowest, which it also tried at 24 other places. Another learned potential climbed from 32 copies of the lowest tops. DFT tried 2 of the lowest paths, and a lower one may exist. Moves between sites and conformers are taken to be faster than the step. One calculator jumped between all these structures, which is the likely cause of any warning on its trajectory's energy.", "known_errors": ["Against 15 barriers of small molecules on Ru, Rh, Ir and NiAl, derived from measurements (three are those of functionals that match molecular beams, one of them RPBE), the mean absolute error was 0.41 eV (46% of the mean size) in rev-vdW-DF2, 0.50 (55%) in r²SCAN+rVV10, 0.35 (39%) in optB88-vdW and 0.16 (18%) in RPBE. On average rev-vdW-DF2 put the 7 from the gas 0.56 eV (77%) too low, the 5 splittings on the surface 0.29 eV (31%) too low and the 3 recombinations 0.28 eV (22%) too high. In rev-vdW-DF2, 29 differences between them of over 0.2 eV (0.87 on average) were 58% off, and 86% had the right sign. So rev-vdW-DF2 missed our pass mark (0.2 eV and 25%, with differences under 50% off and 85% right in sign). RPBE met it. Trends between faces are barely tested. No measured case had a halogen, a precursor or a large ligand, or was on Mo or a silicide.", "In all 26 whole reactions that were checked against tabulated enthalpies (of metal halides, carbonyls and RuO₄), all four methods put the way from the gaseous precursor to the film too far uphill, by a mean 1.6 to 1.9 eV a molecule (47% to 57% of the mean size). Their spread doesn't show this error, and how it's shared among the steps is unknown.", "A random 162 steps were searched again on PET-MAD alone, about three times as hard and from another seed. In rev-vdW-DF2 its top was over 0.1 eV lower (about 14% of a typical barrier) in 24, and that much higher in 11. Only 10 of the lower ones were converged saddles that lead to the products, and those were at most 0.5 eV lower.", "As a test of the program alone, VASP made r²SCAN+rVV10 single points on the same structures for 1099 steps of smaller fragments without spin. Its barriers differed from our DFT code's by a mean 0.004 eV (0.6% of their mean size), and by at most 0.03."], "outcome": "The top is a saddle that was converged on DFT's forces, with a negative curvature along its mode. DFT relaxations from its two sides gave the structures before and after it. Those could stop at 0.05 eV/Å, so either may be a shelf and no true minimum.", "top_above_the_reactants_eV": {"rev-vdW-DF2": 0.25, "r²SCAN+rVV10": 0.24, "optB88-vdW": 0.3, "RPBE": 0.34, "range": "0.10 eV, 35% of their mean size (0.06 eV without RPBE)"}, "reaction_energy_eV": {"rev-vdW-DF2": 0.03, "r²SCAN+rVV10": -0.03, "optB88-vdW": 0.12, "RPBE": 0.17, "range": "0.20 eV, of values near zero (0.15 eV without RPBE)", "signs": "too near zero to tell"}, "rates": {"about": "By transition-state theory, at kT/h over the highest in free energy of the top and the two sides, with no tunnelling, diffusion or count of equivalent paths. Where two fragments meet, a constant is per site, and is to be multiplied by both coverages. The adsorbate's atoms vibrate harmonically on a rigid slab, with imaginary modes and those under 50 cm⁻¹ raised to that, which understates the entropy of what is loosely bound.", "°C": [200, 300, 400], "forward": {"rev-vdW-DF2_zero_point_change_to_the_top_eV": -0.02, "rev-vdW-DF2_prefactor_over_the_top_at_300_°C_per_s": "6.1e+12", "log10_rate_constant_per_s": {"rev-vdW-DF2": [10.3, 10.7, 11.1], "r²SCAN+rVV10": [10.4, 10.8, 11.2], "optB88-vdW": [9.7, 10.3, 10.7], "RPBE": [9.3, 10.0, 10.4], "range": [1.1, 0.8, 0.8], "range_without_RPBE": [0.7, 0.5, 0.5]}}, "backward": {"rev-vdW-DF2_zero_point_change_to_the_top_eV": -0.01, "rev-vdW-DF2_prefactor_over_the_top_at_300_°C_per_s": "4.2e+12", "log10_rate_constant_per_s": {"rev-vdW-DF2": [10.4, 10.8, 11.1], "r²SCAN+rVV10": [9.9, 10.4, 10.7], "optB88-vdW": [10.8, 11.1, 11.4], "RPBE": [11.0, 11.3, 11.5], "range": [1.1, 0.9, 0.8], "range_without_RPBE": [0.9, 0.7, 0.7]}}}, "in_rev-vdW-DF2": {"apart": {"AlClF*": "Al to 2 Al and 2 Rh; F to 1 Al", "AlF*": "Al to 2 Al and 2 Rh", "Cl*": "Cl to 1 Al and 2 Rh"}, "along_the_path": {"before": {"eV_against_the_top_on_the_structures_mesh": -0.13, "parting_Al1–Cl2_Å": 2.25, "bonded": "Al to 2 Al and 2 Rh; Cl to 1 Al"}, "top": {"eV_against_the_top_on_the_structures_mesh": 0.0, "parting_Al1–Cl2_Å": 2.68, "bonded": "Al to 2 Al and 2 Rh; Cl to 1 Al"}, "after": {"eV_against_the_top_on_the_structures_mesh": -0.15, "parting_Al1–Cl2_Å": 3.48, "bonded": "Al to 2 Al and 2 Rh; Cl to 1 Al and 2 Rh"}}, "at_the_top": {"bonds_to_the_slab_Å": {"Al1–Rh(s)": [2.48, 2.48], "Al1–Al(s)": [2.74, 3.04], "Cl2–Al(s)": [2.36]}, "own_bonds_Å": {"Al1–Cl2": 2.68, "Al1–F3": 1.66}, "bader_charge_e": 0.3, "bader_charges_e": {"Al1": 1.93, "Cl2": -0.76, "F3": -0.87}, "work_function_eV": {"clean": 5.05, "with_it": 5.59}, "d_band_centre_of_the_bonded_atoms_when_clean_eV": -1.61, "largest_move_of_a_slab_atom_Å": 0.1, "wavenumbers_cm-1": "90i 45 80 95 157 159 219 245 824", "structure_Å": "Al1 0.00 0.00 1.86; Cl2 2.18 -1.54 2.15; F3 -0.31 0.22 3.48; Al(s) -1.95 1.37 -0.02; Al(s) 1.57 -1.12 -0.09; Rh(s) -1.03 -1.07 -0.13; Rh(s) 0.66 1.33 -0.13"}}, "run_times": ["a search for a fragment's poses with the learned potential PET-MAD (67 atoms): 359 s on 16 vCPUs (AMD EPYC).", "a search for a step's saddles with the learned potential PET-MAD (67 atoms): 469 s on 16 vCPUs (Intel Xeon).", "rev-vdW-DF2 search for a saddle and its ends in our DFT code, with the learned potential PET-MAD choosing the steps (67 atoms): 237 s on 16 vCPUs (AMD EPYC).", "rev-vdW-DF2 relaxation of a slab in our DFT code (64 atoms): 21 s on 16 vCPUs (AMD EPYC).", "rev-vdW-DF2 single point on a slab in our DFT code, with a search for lower electronic states, 3 runs (64 to 67 atoms): 12 to 140 s each on 16 vCPUs (AMD EPYC).", "r²SCAN+rVV10 single point on a slab in our DFT code, with a search for lower electronic states, 2 runs (64 to 67 atoms): 55 to 173 s each on 16 vCPUs (AMD EPYC, Intel Xeon).", "optB88-vdW single point on a slab in our DFT code, with a search for lower electronic states, 2 runs (64 to 67 atoms): 19 to 26 s each on 16 vCPUs (AMD EPYC).", "RPBE single point on a slab in our DFT code, with a search for lower electronic states, 2 runs (64 to 67 atoms): 16 to 21 s each on 16 vCPUs (AMD EPYC).", "searches for saddles and their ends with a learned potential, and not DFT (67 atoms): 9 s on one shared H100.", "rev-vdW-DF2 force constants of an adsorbate by finite differences in our DFT code (67 atoms): 272 s on 16 vCPUs (Intel Xeon)."]}